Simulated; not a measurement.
{"formula": "LiBeAs", "space_group": "P4/nmm", "property": "surface energy and band edges", "of": {"face": "(0 0 1)", "termination": "Li, with As at 0.79 Å beneath it as cut"}, "method": {"name": "r²SCAN on a slab, with HSE06 for the band edges that are marked so", "program": "dft", "known_error": "In our tests on ten faces, ionisation energies were on average 0.4 eV off in HSE06 and 0.8 in r²SCAN, and up to 1.1 and 1.7 too low (MgO), and seven faces' affinities 0.3 and 0.4 eV off on average, and up to 0.9 and 1.2; the surface energy is untested."}, "notes": ["The cut breaks 14.3 Li–As (2.65 Å) bonds per nm², for the two new faces together.", "The slab is bare and stoichiometric. A learned potential (PET-OMat) chose its cut and starting positions, from which r²SCAN relaxed it, with its middle held. A reconstruction may have been missed.", "The remaining notes are on the crystal's structure and ground state.", "The gap in r²SCAN is typically 20 to 30% too narrow, by our tests."], "caution": "The crystal's structure or ground state is in some doubt; see the notes after the results.", "values": {"surface_energy_J_per_m2": 0.37, "ionisation_energy_eV": 3.2, "electron_affinity_eV": 1.78, "ionisation_energy_hse06_eV": 3.39, "electron_affinity_hse06_eV": 1.81, "gap_at_face_eV": 1.42, "tensile_surface_stress_averaged_over_directions_N_per_m": 0.5, "outer_atoms_move_out_from_slab_middle_A": {"Li": -0.17}}, "structure": {"origin_choice": 2, "cell": {"a": 3.738, "c": 6.193}, "sites": [["Li", "2c", 0.25, 0.25, 0.3494], ["Be", "2a", 0.75, 0.25, 0], ["As", "2c", 0.25, 0.25, 0.7776]], "relaxed_in": "r²SCAN", "starting_structure": "a measured one from the Crystallography Open Database", "slab": {"atoms": 24, "thickness_A": 24.8, "surface_cell": {"a": 3.74, "b": 3.74, "gamma": 90.0}}}, "ground_state": {"method": "r²SCAN", "program": "dft", "energy_above_hull_meV_per_atom": 0, "magnetic_order": "none"}, "notes_on_the_results": {"notes": ["The remaining notes are on the crystal's structure and ground state.", "Learned potentials relaxed some other structures of this formula and put them higher, and DFT didn't calculate them, so one may still be lower."]}, "run_times": {"this_property": ["The learned potential PET-OMat, first guess at the structure, which DFT may not use (6 atoms): 11 s on 4 vCPUs (AMD EPYC).", "The learned potential PET-OMat, screening and relaxations of candidate slabs, 3 runs (at most 128 atoms): from 48 s (1 face) to 2.6 min (12 faces) on 16 vCPUs (AMD EPYC), summing to 4.2 min.", "r²SCAN relaxation in a fixed cell (18 atoms, 25 k-points, cell with vacuum, 3 steps): 11 s on 4 vCPUs (Intel Xeon Platinum 8488C).", "r²SCAN single point, 2 runs: 7 s (18 atoms, 36 k-points, cell with vacuum) and 9 s (6 atoms, 144 k-points) on 4 vCPUs (AMD EPYC).", "r²SCAN relaxation in a fixed cell, 7 runs (cell with vacuum): from 5 s (24 atoms, 25 k-points, 2 steps) to 54 s (72 atoms, 12 k-points, 5 steps) on 16 vCPUs (AMD EPYC), summing to 2.0 min.", "r²SCAN single point, 10 runs: from 5 s (6 atoms, 144 k-points) to 49 s (48 atoms, 10 k-points, cell with vacuum) on 4 vCPUs (Intel Xeon), summing to 2.8 min.", "r²SCAN single point, 4 runs (cell with vacuum): from 10 s (36 atoms, 24 k-points) to 32 s (72 atoms, 24 k-points) on 16 vCPUs, summing to 71 s.", "r²SCAN single point with band energies, 4 runs (cell with vacuum): from 8 s (24 atoms, 36 k-points, bands at 23 k-points) to 1.9 min (72 atoms, 24 k-points, bands at 21 k-points) on 16 vCPUs, summing to 2.9 min.", "r²SCAN single point with band energies, 2 runs (6 atoms, bands at 1 k-point): 4 s (72 k-points) and 5 s (245 k-points) on 4 vCPUs (Intel Xeon).", "HSE06 single point with band energies (6 atoms, 245 k-points, bands at 3 k-points): 8 s on 16 vCPUs (AMD EPYC).", "HSE06 single point, 4 runs (cell with vacuum): from 14 s (18 atoms, 16 k-points) to 2.0 min (48 atoms, 10 k-points) on 16 vCPUs, summing to 3.2 min.", "Together these used 3.9 vCPU-hours.", "These runs were for 4 cuts of its faces together."]}}